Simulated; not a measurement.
{"formula": "KNa2ZrF8", "space_group": "P2/m", "property": "Bader charges", "method": {"name": "r²SCAN, with Bader's analysis of the density", "program": "our DFT code", "known_error": "In our tests on over 100 crystals, our DFT code's and VASP's mean charges of an element differed by 0.01 e in the median, and by about 0.3 e at most, in perchlorates, where our DFT code's match a calculation with all the electrons."}, "notes": ["Sites are numbered by element in the order of the structure's list, and are given only where an element's atoms differ by 0.05 e or more.", "A Bader charge is not an oxidation state: in a salt it's usually smaller, and in an alloy it also counts how the atoms share the space.", "Our own script averages the atoms' charges, and gives any maximum of the density on a bond between two like atoms of a non-metal or metalloid to those atoms.", "The remaining notes are on the crystal's structure and ground state.", "Where the moments lie on non-metals, the gap in r²SCAN can be far narrower than a hybrid functional's.", "r²SCAN can choose the wrong magnetic order, or give one to a crystal that really has none."], "caution": "The crystal's structure or ground state is in some doubt; see the notes after the results.", "values": {"mean_charges_e": {"K": 0.91, "Na": 0.92, "Zr": 2.88, "F": -0.7}, "charges_of_unlike_sites_e": {"F1": -0.46, "F2": -0.79, "F3": -0.78}, "mean_basin_volumes_Å3": {"K": 19.2, "Na": 8.7, "Zr": 9.8, "F": 16.7}}, "structure": {"cell": {"a": 4.72, "b": 7.487, "c": 5.26, "beta": 90.2}, "sites": [["K", "1a", 0, 0, 0], ["Na", "2l", 0.5, 0.2685, 0.5], ["Zr", "1b", 0, 0.5, 0], ["F", "2m", 0.209, 0, 0.5315], ["F", "2n", 0.2483, 0.5, 0.6875], ["F", "4o", 0.2356, 0.3022, 0.1513]], "relaxed_in": "r²SCAN", "starting_structure": "a calculated one from the Alexandria database"}, "ground_state": {"method": "r²SCAN", "program": "our DFT code", "energy_above_hull_meV_per_atom": 60, "magnetic_order": "antiferromagnetic"}, "notes_on_the_results": {"notes": ["The basins leave out 3% of the cell, where the density is under 0.001 electrons per bohr³.", "The remaining notes are on the crystal's structure and ground state.", "Started from a learned potential's guess instead, DFT relaxes the crystal into another form, with space group P2/m and 15.97 Å³ per atom, which is 12 meV per atom lower, and which the energy above the hull doesn't count."]}, "run_times": {"this_property": ["Our DFT code, r²SCAN single point with Bader charges (24 atoms, 120 k-points, spin-polarised): 66 s on 16 vCPUs (Intel Xeon)."]}}